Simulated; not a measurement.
{"formula": "Fe2TiSi", "space_group": "Fm-3m", "property": "effective masses", "method": {"name": "r²SCAN without spin–orbit coupling or phonons, as the bare bands' conductivity masses, averaged over each edge's carriers at 300 K", "program": "The DFT code and BoltzTraP2 26.3.1", "known_error": "We have no test on the edges of a gap that may lie between d levels, whose masses depend strongly on the functional."}, "notes": ["The distance to the next band is the least at one k-point, among the states within 0.1 eV of the edge.", "The remaining notes are on the crystal's structure and ground state.", "In an intermetallic compound, boride, carbide or silicide of a transition metal, the gap in r²SCAN can be too wide as well as too narrow."], "caution": "Some of these results are doubtful; see the notes after them.", "values": {"electron_mass_mₑ": 1.9, "electron_density_of_states_mass_mₑ": 8.6, "effective_density_of_conduction_states_at_300_K_per_cm3": 6.3e+20, "conduction_bottom_at": "X", "distance_to_the_next_conduction_band_eV": 0.0, "hole_mass_mₑ": 0.65, "hole_density_of_states_mass_mₑ": 1.2, "effective_density_of_valence_states_at_300_K_per_cm3": 3.5e+19, "valence_top_at": "Γ", "distance_to_the_next_valence_band_eV": 0.0}, "structure": {"cell": {"a": 5.645}, "sites": [["Fe", "8c", 0.25, 0.25, 0.25], ["Ti", "4a", 0, 0, 0], ["Si", "4b", 0.5, 0.5, 0.5]], "relaxed_in": "r²SCAN", "starting_structure": "a calculated one from the Materials Cloud three-dimensional crystals database, as copied in the data set Massive Atomic Diversity"}, "ground_state": {"method": "r²SCAN", "program": "dft", "energy_above_hull_meV_per_atom": 0, "magnetic_order": "none"}, "notes_on_the_results": {"notes": ["Three bands meet at the valence top.", "The gap of these bands, 0.79 eV, is well under HSE06's with spin–orbit coupling, 1.91, but HSE06 can overstate the gaps of such compounds, so either may be the nearer."]}, "run_times": {"this_property": ["r²SCAN single point with band energies, 7 runs (4 atoms, 8×8×8 k-mesh): from 2 s (bands at 56 k-points) to 9 s (bands at 320 k-points) on 4 vCPUs, summing to 32 s.", "BoltzTraP2, band interpolation and Boltzmann transport (4 atoms, 6 bands, 456 irreducible k-points): 39 s on 4 vCPUs (AMD EPYC).", "Together these used 4.7 vCPU-minutes."]}}